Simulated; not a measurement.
{"formula": "Ta3Te2S4", "space_group": "P3m1", "property": "magnetic moments under pressure", "method": {"name": "r²SCAN+rVV10, from cells of slightly less and more volume with the shape and atoms relaxed, at 0 K", "program": "dft", "known_error": "In our tests of r²SCAN on three strongly magnetic metals, the net moment's fall with pressure was within 12% of the measured one in two of them, but three times too small in YFe₂, and in 29 crystals whose d ln m/d ln V was 1 or more, another meta-GGA found no magnetic order in half, and typically differed by a factor of two in the rest."}, "notes": ["Its molecules, chains or layers are only weakly bound to one another, so the modulus, and any slope per GPa, is rough.", "The values leave out spin–orbit coupling.", "The remaining notes are on the crystal's structure and ground state.", "The magnetic orders were compared without spin–orbit coupling, which is strong on Ta, and can change which is lowest.", "r²SCAN+rVV10 can give a metal moments that are too large, or that the real one lacks, and can choose the wrong order."], "caution": "Some of these results are doubtful; see the notes after them.", "structure": {"cell": {"a": 3.388, "c": 20.205}, "sites": [["Ta", "1a", 0, 0, 0], ["Ta", "1a", 0, 0, 0.3624], ["Ta", "1b", "1/3", "2/3", 0.6647], ["Te", "1b", "1/3", "2/3", 0.0979], ["Te", "1b", "1/3", "2/3", 0.9019], ["S", "1a", 0, 0, 0.589], ["S", "1a", 0, 0, 0.7411], ["S", "1b", "1/3", "2/3", 0.2861], ["S", "1b", "1/3", "2/3", 0.4382]], "relaxed_in": "r²SCAN+rVV10", "starting_structure": "a calculated one from the Alexandria database"}, "values": {"log_moment_slope_with_log_volume": null, "hydrostatic_bulk_modulus_GPa": 34.4}, "ground_state": {"method": "r²SCAN+rVV10", "program": "dft", "energy_above_hull_meV_per_atom": 118, "magnetic_order": "ferrimagnetic", "kind_of_order_is_decided_in_this_method": false}, "notes_on_the_results": {"notes": ["With 2% less and more volume (steps of 0.02 in ln V), and the shape and atoms relaxed, in the same magnetic order, the pressure changes by +0.78 and −0.59 GPa, which is a bulk modulus of 34.4 GPa. Each 1% of volume changes a by 0.16% and c by 0.68%.", "The integral of the spin density's size, which is 0.25 μB per atom, changes by −1.14% when squeezed and by −0.40% when stretched. Those make no single slope, as where the spin state changes. The squeezed side alone gives a d ln m/d ln V of 0.57 and the stretched side −0.20, and neither counts as a result.", "Its elastic constants didn't settle whether the structure is mechanically stable, and these results are for it with its symmetry kept.", "The remaining notes are on the crystal's structure and ground state.", "The magnetic order is undecided, since the lowest states are too close to rank with confidence.", "Spin–orbit coupling takes the ground state's density of states at the Fermi level from 0.62 to 0.83 per eV per atom. So large a change may come from a sharp peak, and is then unreliable."]}, "run_times": {"this_property": ["r²SCAN+rVV10 relaxation in a fixed cell, 7 runs (9 atoms, 450 k-points, spin-polarised): from 35 s (1 step) to 1.7 min (5 steps) on 16 vCPUs (Intel Xeon), summing to 6.3 min."]}}